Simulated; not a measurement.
{"material": "amorphous SiO₂/largely crystalline HfO₂ with an oxide layer of 75% Li and 25% Ca", "family": "dipole layers between amorphous silica and largely crystalline hafnia", "design": {"dopant": "Li", "codopant": "Ca", "share": 25}, "added_cations_1e14_per_cm2": {"Ca": 1.81, "Li": 5.44}, "method": "Learned potentials made this structure. NEP89 quenched the two films, and PET-MAD relaxed them, and then, with every mass set to 25 u, melted the middle of the stack at 5000 K, held it at 3200 K for 4.5 ps, cooled it to 1400 K in 9 ps and then to 100 K, and relaxed it. r²SCAN at 500 eV (PAW, Γ point, dipole correction) then relaxed it for up to 12 steps, towards 0.12 eV/Å. Atoms tagged 0 stayed where the potentials put them, and those tagged 2 moved as one body. The undoped stacks' and crystalline oxides' values were calculated beforehand in the DFT code, with the same PAW files. A threshold shift is the vacuum step of a blank, which is the same stack with a layer of HfO₂, less this stack's.", "check_against_measurements": "This method missed its check: for six elements, differences between mean shifts were 0.32 V off, where 0.25 was allowed and predicting no change gives 0.44. That supports a large change's direction, and not its size. The other quantities are unchecked. No measured shift was compared for Ca. No measured shift was compared for Li.", "limits": "There is no silicon channel, gate metal or fixed charge, and the layer was put at the interface by hand. The potentials have no explicit long-range electrostatics. PET-MAD's energies favour large dipoles more than r²SCAN's do, so it probably exaggerates differences between layers. The slab's free faces can set its gap. The melt's height is fixed by an assumed volume for each oxide, which the added thickness mostly repeats.", "note": "This is one small glass. Its step scatters from glass to glass by 0.6 to 1.2 V, depending on the layer, so only the mean of many is a prediction. A state's shares are as the DFT code divides it among the atoms, and another division would give other shares.", "zero_of_the_shifts": "The blank only adds HfO₂ to HfO₂, which should shift nothing, yet its vacuum step lies 0.26 ± 0.05 V from that of the stack with no layer, for an unknown cause. So the zero of these shifts is unsure by about that much, and those from the blank were mostly more negative than the measured ones.", "threshold_shift_of_all_cells_V": {"mean": -0.872, "standard_error": 0.086, "cells": 127, "mean_from_the_stack_with_no_layer": -0.613}, "r2SCAN": {"vacuum_step_hafnia_less_silica_eV": -1.627, "slab_gap_eV": 4.294, "highest_filled_state_shares": {"Si": 0.02, "O": 0.94, "Hf": 0.02, "Li": 0.01, "Ca": 0.01}, "lowest_empty_state_shares": {"Si": 0.0, "O": 0.39, "Hf": 0.6, "Li": 0.0, "Ca": 0.0}, "threshold_shift_V": 0.208, "largest_force_left_eV_per_angstrom": 0.167, "dopants": {"Ca": {"effective_coordination_number": 5.01, "oxygen_bond_angstrom": 2.33, "share_of_its_oxygens_on_Si": 0.64, "share_of_its_oxygens_on_Hf": 0.64}, "Li": {"effective_coordination_number": 2.89, "oxygen_bond_angstrom": 1.938, "share_of_its_oxygens_on_Si": 0.67, "share_of_its_oxygens_on_Hf": 0.67}}, "Si_O_Si_bridges": 44, "oxygens_on_one_Si": 11, "O_O_bonds": 0}, "structure_from_the_learned_potentials": {"cell_angstrom": [10.5, 10.5, 28.0], "elements": "Si O O Si Si Si Si O O Si Si O Si O O O O O O Si O O Si O O O O Si O Si O Si O O O O O O Si O O O Si O Si O Si Si O Si O Si Si O O Si O O O O O O O Si O Si O O O O O O O O O Hf Hf Hf O O O Hf O Hf O Hf O Hf Hf Hf O O O Hf O O Hf Hf O O Hf Hf O O O Hf O O Hf O O Hf O O O O O Hf Hf O O Hf O O Hf O O Hf Hf O O O O O O O O O O O Hf O O O Li Li Li O Li O O Li O Ca Li O Ca", "tags": "0001100000110101011101100110010111110111010011111000110111100100101010101212122222122221221121121121212111221112112121221122122221112112112111221111111111111", "positions_angstrom": [[0.76, 0.581, 6.14], [4.452, 4.374, 8.306], [8.65, 3.185, 7.029], [2.364, 1.194, 13.954], [8.594, 4.151, 10.547], [4.683, 7.5, 6.839], [5.706, 1.906, 6.232], [0.191, 9.733, 6.847], [2.17, 0.05, 5.488], [8.631, 1.666, 6.44], [6.548, 6.521, 10.851], [4.944, 6.327, 10.435], [9.533, 9.768, 7.989], [1.437, 9.77, 11.627], [4.379, 6.017, 6.227], [7.06, 4.766, 10.464], [1.183, 1.844, 7.065], [1.226, 1.544, 10.437], [2.671, 10.114, 13.8], [8.043, 1.52, 12.1], [5.341, 3.475, 5.968], [5.658, 10.111, 9.592], [4.049, 3.266, 15.508], [3.704, 10.429, 7.742], [3.813, 7.754, 8.195], [3.525, 1.819, 14.918], [7.054, 6.192, 12.457], [9.352, 4.511, 7.633], [2.787, 3.875, 6.329], [8.468, 5.602, 13.06], [4.206, 8.718, 5.849], [10.278, 6.796, 15.025], [10.281, 9.99, 9.434], [6.668, 2.535, 12.501], [0.478, 8.275, 15.072], [7.045, 0.179, 11.787], [7.197, 1.58, 5.69], [6.305, 8.19, 11.446], [3.199, 4.38, 9.395], [5.106, 3.906, 14.495], [8.646, 0.603, 7.682], [3.358, 3.638, 10.854], [1.56, 3.396, 7.277], [2.054, 3.38, 8.822], [3.7, 7.159, 9.705], [8.32, 4.499, 14.212], [2.916, 9.072, 12.039], [2.7, 2.061, 10.895], [3.173, 8.4, 10.516], [7.62, 7.162, 7.988], [9.89, 1.242, 5.447], [4.726, 0.668, 8.773], [5.88, 9.727, 11.17], [2.651, 1.897, 12.512], [8.622, 8.436, 7.985], [0.344, 0.185, 10.802], [7.356, 7.017, 9.544], [3.85, 1.372, 9.964], [9.177, 6.89, 13.813], [9.582, 4.357, 9.229], [0.354, 4.46, 6.998], [2.876, 7.739, 12.945], [4.675, 0.869, 5.513], [4.265, 4.461, 6.682], [8.562, 2.558, 10.88], [3.661, 10.243, 6.117], [2.648, 5.883, 9.66], [8.454, 5.859, 7.404], [9.301, 5.004, 11.788], [5.608, 1.663, 7.85], [8.575, 1.663, 13.685], [6.298, 7.531, 7.101], [9.842, 6.665, 16.646], [6.6, 1.536, 22.551], [7.275, 7.36, 17.658], [5.162, 1.535, 21.025], [6.272, 1.376, 17.259], [10.417, 5.03, 21.021], [6.274, 10.284, 20.738], [9.044, 5.029, 22.489], [3.748, 6.79, 20.546], [10.412, 1.534, 21.022], [2.73, 3.95, 16.193], [5.159, 8.536, 21.031], [3.746, 10.288, 20.543], [7.747, 10.283, 22.123], [9.006, 3.275, 20.538], [3.476, 6.817, 18.438], [7.75, 6.782, 22.123], [7.75, 3.28, 22.121], [2.415, 1.755, 18.195], [2.27, 8.594, 18.736], [3.788, 8.54, 22.503], [1.08, 5.027, 16.999], [7.708, 4.884, 18.457], [9.0, 6.785, 20.538], [3.49, 10.294, 18.406], [8.849, 10.427, 18.456], [1.348, 8.535, 22.55], [10.242, 1.499, 18.747], [2.497, 6.785, 22.128], [8.823, 3.271, 18.23], [6.283, 3.283, 20.73], [7.261, 10.034, 17.384], [0.628, 5.426, 14.908], [3.686, 3.402, 18.483], [1.033, 3.282, 20.73], [6.605, 5.031, 22.551], [0.889, 1.41, 16.934], [9.923, 8.534, 18.77], [4.675, 6.854, 16.901], [2.499, 3.282, 22.124], [10.444, 3.266, 16.744], [10.263, 4.999, 18.739], [1.026, 6.784, 20.737], [10.01, 10.356, 16.744], [1.024, 10.286, 20.737], [8.796, 6.54, 18.458], [2.495, 10.286, 22.127], [9.04, 8.534, 22.493], [7.71, 2.863, 16.555], [5.867, 8.486, 16.855], [3.79, 1.535, 22.499], [3.755, 3.281, 20.542], [6.991, 2.917, 14.459], [6.275, 6.785, 20.74], [1.353, 5.032, 22.55], [10.411, 8.535, 21.023], [5.166, 5.032, 21.026], [2.372, 4.954, 18.567], [1.935, 6.892, 16.949], [6.068, 8.562, 14.926], [8.996, 10.285, 20.536], [4.854, 5.06, 18.943], [4.745, 10.306, 16.846], [6.6, 8.534, 22.553], [2.042, 10.164, 16.814], [4.909, 2.995, 16.887], [1.347, 1.538, 22.552], [7.698, 1.62, 18.759], [0.858, 8.592, 17.237], [4.891, 1.491, 18.918], [3.794, 5.033, 22.495], [9.04, 1.529, 22.496], [6.47, 7.746, 13.387], [10.033, 3.638, 14.767], [6.129, 5.612, 17.673], [4.452, 9.916, 12.031], [2.819, 6.037, 12.458], [0.957, 1.464, 14.731], [4.821, 8.599, 18.88], [5.769, 3.557, 11.29], [9.611, 0.448, 11.833], [9.877, 10.345, 14.112], [2.308, 8.378, 14.539], [6.283, 1.258, 15.242], [4.958, 10.347, 14.332]]}, "structure_after_r2SCAN": {"cell_angstrom": [10.5, 10.5, 28.0], "elements": "Si O O Si Si Si Si O O Si Si O Si O O O O O O Si O O Si O O O O Si O Si O Si O O O O O O Si O O O Si O Si O Si Si O Si O Si Si O O Si O O O O O O O Si O Si O O O O O O O O O Hf Hf Hf O O O Hf O Hf O Hf O Hf Hf Hf O O O Hf O O Hf Hf O O Hf Hf O O O Hf O O Hf O O Hf O O O O O Hf Hf O O Hf O O Hf O O Hf Hf O O O O O O O O O O O Hf O O O Li Li Li O Li O O Li O Ca Li O Ca", "tags": "0001100000110101011101100110010111110111010011111000110111100100101010101212122222122221221121121121212111221112112121221122122221112112112111221111111111111", "positions_angstrom": [[0.76, 0.581, 6.14], [4.452, 4.374, 8.306], [8.65, 3.185, 7.029], [2.365, 1.22, 13.82], [8.555, 4.134, 10.495], [4.683, 7.5, 6.839], [5.706, 1.906, 6.232], [0.191, 9.733, 6.847], [2.17, 0.05, 5.488], [8.631, 1.666, 6.44], [6.505, 6.479, 10.791], [4.915, 6.28, 10.358], [9.533, 9.768, 7.989], [1.408, 9.743, 11.627], [4.379, 6.017, 6.227], [7.02, 4.733, 10.402], [1.183, 1.844, 7.065], [1.22, 1.511, 10.363], [2.71, 10.155, 13.696], [8.051, 1.514, 11.999], [5.341, 3.475, 5.968], [5.688, 10.117, 9.555], [4.06, 3.308, 15.284], [3.704, 10.429, 7.742], [3.813, 7.754, 8.195], [3.534, 1.837, 14.782], [6.99, 6.159, 12.406], [9.352, 4.511, 7.633], [2.787, 3.875, 6.329], [8.436, 5.636, 12.978], [4.206, 8.718, 5.849], [10.342, 6.876, 14.793], [10.282, 9.946, 9.425], [6.658, 2.516, 12.37], [0.467, 8.38, 14.915], [7.056, 0.137, 11.78], [7.197, 1.58, 5.69], [6.227, 8.146, 11.376], [3.195, 4.409, 9.377], [5.093, 3.958, 14.258], [8.646, 0.603, 7.682], [3.395, 3.639, 10.802], [1.56, 3.396, 7.277], [2.054, 3.38, 8.822], [3.652, 7.133, 9.692], [8.336, 4.554, 14.158], [2.917, 9.061, 12.027], [2.68, 2.095, 10.792], [3.125, 8.358, 10.524], [7.62, 7.162, 7.988], [9.89, 1.242, 5.447], [4.726, 0.668, 8.773], [5.888, 9.699, 11.122], [2.616, 1.942, 12.408], [8.622, 8.436, 7.985], [0.355, 0.163, 10.764], [7.379, 6.998, 9.543], [3.852, 1.363, 9.943], [9.198, 6.938, 13.64], [9.582, 4.357, 9.229], [0.354, 4.46, 6.998], [2.944, 7.762, 12.995], [4.675, 0.869, 5.513], [4.265, 4.461, 6.682], [8.558, 2.532, 10.776], [3.661, 10.243, 6.117], [2.59, 5.888, 9.561], [8.454, 5.859, 7.404], [9.253, 4.986, 11.732], [5.608, 1.663, 7.85], [8.631, 1.779, 13.569], [6.298, 7.531, 7.101], [9.9, 6.578, 16.377], [6.654, 1.57, 22.313], [7.368, 7.374, 17.355], [5.216, 1.568, 20.787], [6.322, 1.414, 17.055], [10.472, 5.064, 20.783], [6.329, 10.317, 20.5], [9.099, 5.062, 22.251], [3.803, 6.824, 20.308], [10.466, 1.568, 20.784], [2.738, 4.022, 15.896], [5.214, 8.57, 20.793], [3.801, 10.322, 20.305], [7.802, 10.317, 21.885], [9.061, 3.308, 20.3], [3.524, 6.855, 18.198], [7.804, 6.816, 21.886], [7.805, 3.313, 21.883], [2.478, 1.806, 17.979], [2.326, 8.65, 18.533], [3.843, 8.574, 22.265], [1.115, 5.075, 16.71], [7.755, 4.92, 18.26], [9.055, 6.818, 20.301], [3.552, 10.343, 18.171], [8.888, 10.466, 18.232], [1.402, 8.569, 22.312], [10.3, 1.543, 18.537], [2.552, 6.818, 21.89], [8.875, 3.316, 18.006], [6.338, 3.316, 20.492], [7.3, 10.068, 17.171], [0.873, 5.652, 14.578], [3.73, 3.458, 18.261], [1.088, 3.316, 20.492], [6.66, 5.064, 22.313], [0.936, 1.467, 16.747], [9.962, 8.558, 18.541], [4.719, 6.88, 16.667], [2.554, 3.316, 21.886], [10.482, 3.304, 16.495], [10.318, 5.034, 18.503], [1.081, 6.818, 20.499], [10.054, 10.42, 16.545], [1.079, 10.319, 20.499], [8.854, 6.556, 18.215], [2.55, 10.319, 21.889], [9.095, 8.568, 22.256], [7.73, 2.907, 16.368], [5.924, 8.509, 16.625], [3.845, 1.569, 22.262], [3.81, 3.315, 20.304], [6.971, 3.004, 14.288], [6.33, 6.819, 20.502], [1.408, 5.066, 22.312], [10.466, 8.569, 20.785], [5.221, 5.066, 20.788], [2.41, 4.986, 18.28], [1.976, 6.963, 16.74], [6.061, 8.587, 14.706], [9.051, 10.319, 20.298], [4.904, 5.099, 18.706], [4.79, 10.335, 16.614], [6.655, 8.567, 22.315], [2.091, 10.215, 16.601], [4.931, 3.047, 16.656], [1.402, 1.572, 22.314], [7.761, 1.653, 18.544], [0.914, 8.654, 17.056], [4.948, 1.526, 18.688], [3.848, 5.067, 22.257], [9.095, 1.563, 22.258], [5.94, 7.55, 13.26], [9.892, 3.154, 14.418], [6.191, 5.645, 17.428], [4.447, 9.912, 11.944], [2.291, 6.113, 13.278], [0.942, 1.496, 14.564], [4.884, 8.629, 18.64], [5.656, 3.57, 11.216], [9.599, 0.451, 11.767], [9.837, 10.333, 13.987], [2.369, 8.537, 14.534], [6.33, 1.313, 15.049], [5.017, 10.419, 14.137]]}, "run_times": ["melt and quench of 2 cells with the learned potential PET-MAD, 64 runs (157 atoms): 1,968 to 5,883 s each on 4 vCPUs (AMD EPYC, Intel Xeon).", "r²SCAN relaxation, 127 runs (157 atoms): 94 to 970 s each on 16 vCPUs (AMD EPYC, Intel Xeon).", "HSE06 single point, 4 runs (157 atoms): 369 to 795 s each on 16 vCPUs (AMD EPYC, Intel Xeon)."]}